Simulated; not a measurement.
{"series": "dissociative adsorption, as the crystal changes (reaction: SiH₃CH₃(g) → SiH₂CH₃* + H*; face: (001)-2×1; cover of the other sites: none; strain: that of growth on Si; at the two atoms of one dimer (bare Ge and bare Ge))", "what_changes": "the crystal", "about": "These values are gathered from the members' own records, and the series may have further members that aren't given here. A pair of members is compared in the methods that have both. The methods disagree on it if two put it in opposite orders, each by more than any stated margin, and it's otherwise too close to tell if one is within that margin. Signs are counted likewise. A percentage is null where the mean size is within the margin. Agreement between methods doesn't show that they're right.", "quantities": [{"quantity": "the barrier from the lowest earlier minimum on the surface to the saddle, in eV", "methods_and_checks": ["Plane-wave PAW DFT on slabs in the DFT code, with no zero-point terms. A learned potential proposed the structures, r²SCAN+rVV10 converged them, and any other method is a single point on those. This sort of step missed our check against measurements. Against 3 measured activation energies of hydrides' and HCl's sticking on Si(001) and Ge(001), with zero-point terms added and the lowest of our mechanisms for each, r²SCAN+rVV10 was off by 0.33 eV on average (98% of their mean size), and too low in each. On the same structures the error was 0.26 eV (77%) in HSE06-D3(BJ), 0.21 eV (62%) in rev-vdW-DF2, 0.19 eV (57%) in RPBE. An apparent activation energy of sticking is only a rough measure of the saddle's energy from the gas. RPBE has no dispersion term, so can put a state that dispersion binds, as it does a large adsorbed molecule, far too high. The methods' agreement is therefore also counted without it."], "members": [{"member": "Si", "r²SCAN+rVV10": 0.6, "HSE06-D3(BJ)": 0.69, "rev-vdW-DF2": 0.71, "RPBE": 0.69}, {"member": "Si₀.₅Ge₀.₅", "r²SCAN+rVV10": 0.64, "HSE06-D3(BJ)": 0.68, "rev-vdW-DF2": 0.68, "RPBE": 0.6}, {"member": "Si₀.₇₅Ge₀.₂₅", "r²SCAN+rVV10": 0.63, "HSE06-D3(BJ)": 0.72, "rev-vdW-DF2": 0.75, "RPBE": 0.63}], "agreement": {"margin": 0.03, "all methods but RPBE": {"on_each_member's_sign": {"agree": 3, "disagree": 0}, "on_each_pair's_order": {"agree": 0, "disagree": 0, "too_close_to_tell": 3}}, "all methods": {"on_each_member's_sign": {"agree": 3, "disagree": 0}, "on_each_pair's_order": {"agree": 0, "disagree": 2, "too_close_to_tell": 1}}, "HSE06-D3(BJ) against r²SCAN+rVV10": {"on_each_member's_sign": {"agree": 3, "disagree": 0}, "on_each_pair's_order": {"agree": 0, "disagree": 0, "too_close_to_tell": 3}, "mean_difference": 0.0733, "mean_absolute_difference_as_percent_of_the_mean_size": 11.8, "mean_absolute_difference_in_changes_between_members_as_percent_of_their_mean_size": null}, "rev-vdW-DF2 against r²SCAN+rVV10": {"on_each_member's_sign": {"agree": 3, "disagree": 0}, "on_each_pair's_order": {"agree": 0, "disagree": 0, "too_close_to_tell": 3}, "mean_difference": 0.09, "mean_absolute_difference_as_percent_of_the_mean_size": 14.4, "mean_absolute_difference_in_changes_between_members_as_percent_of_their_mean_size": null}, "RPBE against r²SCAN+rVV10": {"on_each_member's_sign": {"agree": 3, "disagree": 0}, "on_each_pair's_order": {"agree": 0, "disagree": 1, "too_close_to_tell": 2}, "mean_difference": 0.0167, "mean_absolute_difference_as_percent_of_the_mean_size": 7.0, "mean_absolute_difference_in_changes_between_members_as_percent_of_their_mean_size": null}}}, {"quantity": "the largest rise on the whole way from the reactants to the products, any desorption included, in eV", "methods_and_checks": ["Plane-wave PAW DFT on slabs in the DFT code, with no zero-point terms. A learned potential proposed the structures, r²SCAN+rVV10 converged them, and any other method is a single point on those. This sort of step missed our check against measurements. Against 3 measured activation energies of hydrides' and HCl's sticking on Si(001) and Ge(001), with zero-point terms added and the lowest of our mechanisms for each, r²SCAN+rVV10 was off by 0.33 eV on average (98% of their mean size), and too low in each. On the same structures the error was 0.26 eV (77%) in HSE06-D3(BJ), 0.21 eV (62%) in rev-vdW-DF2, 0.19 eV (57%) in RPBE. An apparent activation energy of sticking is only a rough measure of the saddle's energy from the gas. RPBE has no dispersion term, so can put a state that dispersion binds, as it does a large adsorbed molecule, far too high. The methods' agreement is therefore also counted without it."], "members": [{"member": "Si", "r²SCAN+rVV10": 0.6, "HSE06-D3(BJ)": 0.69, "rev-vdW-DF2": 0.71, "RPBE": 0.69}, {"member": "Si₀.₅Ge₀.₅", "r²SCAN+rVV10": 0.64, "HSE06-D3(BJ)": 0.68, "rev-vdW-DF2": 0.68, "RPBE": 0.77}, {"member": "Si₀.₇₅Ge₀.₂₅", "r²SCAN+rVV10": 0.63, "HSE06-D3(BJ)": 0.72, "rev-vdW-DF2": 0.75, "RPBE": 0.76}], "agreement": {"margin": 0.03, "all methods but RPBE": {"on_each_member's_sign": {"agree": 3, "disagree": 0}, "on_each_pair's_order": {"agree": 0, "disagree": 0, "too_close_to_tell": 3}}, "all methods": {"on_each_member's_sign": {"agree": 3, "disagree": 0}, "on_each_pair's_order": {"agree": 0, "disagree": 0, "too_close_to_tell": 3}}, "HSE06-D3(BJ) against r²SCAN+rVV10": {"on_each_member's_sign": {"agree": 3, "disagree": 0}, "on_each_pair's_order": {"agree": 0, "disagree": 0, "too_close_to_tell": 3}, "mean_difference": 0.0733, "mean_absolute_difference_as_percent_of_the_mean_size": 11.8, "mean_absolute_difference_in_changes_between_members_as_percent_of_their_mean_size": null}, "rev-vdW-DF2 against r²SCAN+rVV10": {"on_each_member's_sign": {"agree": 3, "disagree": 0}, "on_each_pair's_order": {"agree": 0, "disagree": 0, "too_close_to_tell": 3}, "mean_difference": 0.09, "mean_absolute_difference_as_percent_of_the_mean_size": 14.4, "mean_absolute_difference_in_changes_between_members_as_percent_of_their_mean_size": null}, "RPBE against r²SCAN+rVV10": {"on_each_member's_sign": {"agree": 3, "disagree": 0}, "on_each_pair's_order": {"agree": 1, "disagree": 0, "too_close_to_tell": 2}, "mean_difference": 0.117, "mean_absolute_difference_as_percent_of_the_mean_size": 18.7, "mean_absolute_difference_in_changes_between_members_as_percent_of_their_mean_size": null}}}, {"quantity": "the saddle's energy from the gas, in eV", "methods_and_checks": ["Plane-wave PAW DFT on slabs in the DFT code, with no zero-point terms. A learned potential proposed the structures, r²SCAN+rVV10 converged them, and any other method is a single point on those. This sort of step missed our check against measurements. Against 3 measured activation energies of hydrides' and HCl's sticking on Si(001) and Ge(001), with zero-point terms added and the lowest of our mechanisms for each, r²SCAN+rVV10 was off by 0.33 eV on average (98% of their mean size), and too low in each. On the same structures the error was 0.26 eV (77%) in HSE06-D3(BJ), 0.21 eV (62%) in rev-vdW-DF2, 0.19 eV (57%) in RPBE. An apparent activation energy of sticking is only a rough measure of the saddle's energy from the gas. RPBE has no dispersion term, so can put a state that dispersion binds, as it does a large adsorbed molecule, far too high. The methods' agreement is therefore also counted without it."], "members": [{"member": "Si", "r²SCAN+rVV10": 0.03, "HSE06-D3(BJ)": 0.0, "rev-vdW-DF2": 0.2, "RPBE": 0.68}, {"member": "Si₀.₅Ge₀.₅", "r²SCAN+rVV10": 0.12, "HSE06-D3(BJ)": 0.04, "rev-vdW-DF2": 0.25, "RPBE": 0.77}, {"member": "Si₀.₇₅Ge₀.₂₅", "r²SCAN+rVV10": 0.08, "HSE06-D3(BJ)": 0.05, "rev-vdW-DF2": 0.27, "RPBE": 0.76}], "agreement": {"margin": 0.03, "all methods but RPBE": {"on_each_member's_sign": {"agree": 2, "disagree": 0, "too_close_to_tell": 1}, "on_each_pair's_order": {"agree": 2, "disagree": 0, "too_close_to_tell": 1}}, "all methods": {"on_each_member's_sign": {"agree": 2, "disagree": 0, "too_close_to_tell": 1}, "on_each_pair's_order": {"agree": 2, "disagree": 0, "too_close_to_tell": 1}}, "HSE06-D3(BJ) against r²SCAN+rVV10": {"on_each_member's_sign": {"agree": 2, "disagree": 0, "too_close_to_tell": 1}, "on_each_pair's_order": {"agree": 2, "disagree": 0, "too_close_to_tell": 1}, "mean_difference": -0.0467, "mean_absolute_difference_as_percent_of_the_mean_size": 60.9, "mean_absolute_difference_in_changes_between_members_as_percent_of_their_mean_size": 55.6}, "rev-vdW-DF2 against r²SCAN+rVV10": {"on_each_member's_sign": {"agree": 2, "disagree": 0, "too_close_to_tell": 1}, "on_each_pair's_order": {"agree": 2, "disagree": 0, "too_close_to_tell": 1}, "mean_difference": 0.163, "mean_absolute_difference_as_percent_of_the_mean_size": 213.0, "mean_absolute_difference_in_changes_between_members_as_percent_of_their_mean_size": 66.7}, "RPBE against r²SCAN+rVV10": {"on_each_member's_sign": {"agree": 2, "disagree": 0, "too_close_to_tell": 1}, "on_each_pair's_order": {"agree": 2, "disagree": 0, "too_close_to_tell": 1}, "mean_difference": 0.66, "mean_absolute_difference_as_percent_of_the_mean_size": 860.9, "mean_absolute_difference_in_changes_between_members_as_percent_of_their_mean_size": 33.3}}}, {"quantity": "the adsorption energy, in eV", "methods_and_checks": ["Plane-wave PAW DFT on slabs in the DFT code, with no zero-point terms. A learned potential proposed the structures, r²SCAN+rVV10 converged them, and any other method is a single point on those. This sort of step missed our check against measurements. Against 3 measured activation energies of hydrides' and HCl's sticking on Si(001) and Ge(001), with zero-point terms added and the lowest of our mechanisms for each, r²SCAN+rVV10 was off by 0.33 eV on average (98% of their mean size), and too low in each. On the same structures the error was 0.26 eV (77%) in HSE06-D3(BJ), 0.21 eV (62%) in rev-vdW-DF2, 0.19 eV (57%) in RPBE. An apparent activation energy of sticking is only a rough measure of the saddle's energy from the gas. RPBE has no dispersion term, so can put a state that dispersion binds, as it does a large adsorbed molecule, far too high. The methods' agreement is therefore also counted without it."], "members": [{"member": "Si", "r²SCAN+rVV10": -0.57, "HSE06-D3(BJ)": -0.69, "rev-vdW-DF2": -0.51, "RPBE": 0.1}, {"member": "Si₀.₅Ge₀.₅", "r²SCAN+rVV10": -0.52, "HSE06-D3(BJ)": -0.64, "rev-vdW-DF2": -0.43, "RPBE": 0.17}, {"member": "Si₀.₇₅Ge₀.₂₅", "r²SCAN+rVV10": -0.55, "HSE06-D3(BJ)": -0.67, "rev-vdW-DF2": -0.48, "RPBE": 0.13}], "agreement": {"margin": 0.03, "all methods but RPBE": {"on_each_member's_sign": {"agree": 3, "disagree": 0}, "on_each_pair's_order": {"agree": 1, "disagree": 0, "too_close_to_tell": 2}}, "all methods": {"on_each_member's_sign": {"agree": 0, "disagree": 3}, "on_each_pair's_order": {"agree": 1, "disagree": 0, "too_close_to_tell": 2}}, "HSE06-D3(BJ) against r²SCAN+rVV10": {"on_each_member's_sign": {"agree": 3, "disagree": 0}, "on_each_pair's_order": {"agree": 1, "disagree": 0, "too_close_to_tell": 2}, "mean_difference": -0.12, "mean_absolute_difference_as_percent_of_the_mean_size": 22.0, "mean_absolute_difference_in_changes_between_members_as_percent_of_their_mean_size": 0.0}, "rev-vdW-DF2 against r²SCAN+rVV10": {"on_each_member's_sign": {"agree": 3, "disagree": 0}, "on_each_pair's_order": {"agree": 1, "disagree": 0, "too_close_to_tell": 2}, "mean_difference": 0.0733, "mean_absolute_difference_as_percent_of_the_mean_size": 13.4, "mean_absolute_difference_in_changes_between_members_as_percent_of_their_mean_size": 60.0}, "RPBE against r²SCAN+rVV10": {"on_each_member's_sign": {"agree": 0, "disagree": 3}, "on_each_pair's_order": {"agree": 1, "disagree": 0, "too_close_to_tell": 2}, "mean_difference": 0.68, "mean_absolute_difference_as_percent_of_the_mean_size": 124.4, "mean_absolute_difference_in_changes_between_members_as_percent_of_their_mean_size": 40.0}}}, {"quantity": "the reaction energy, in eV", "methods_and_checks": ["Plane-wave PAW DFT on slabs in the DFT code, with no zero-point terms. A learned potential proposed the structures, r²SCAN+rVV10 converged them, and any other method is a single point on those. This sort of step missed our check against measurements. Against 3 measured activation energies of hydrides' and HCl's sticking on Si(001) and Ge(001), with zero-point terms added and the lowest of our mechanisms for each, r²SCAN+rVV10 was off by 0.33 eV on average (98% of their mean size), and too low in each. On the same structures the error was 0.26 eV (77%) in HSE06-D3(BJ), 0.21 eV (62%) in rev-vdW-DF2, 0.19 eV (57%) in RPBE. An apparent activation energy of sticking is only a rough measure of the saddle's energy from the gas. RPBE has no dispersion term, so can put a state that dispersion binds, as it does a large adsorbed molecule, far too high. The methods' agreement is therefore also counted without it."], "members": [{"member": "Si", "r²SCAN+rVV10": -1.72, "HSE06-D3(BJ)": -1.81, "rev-vdW-DF2": -1.41, "RPBE": -0.92}, {"member": "Si₀.₅Ge₀.₅", "r²SCAN+rVV10": -1.62, "HSE06-D3(BJ)": -1.7, "rev-vdW-DF2": -1.25, "RPBE": -0.77}, {"member": "Si₀.₇₅Ge₀.₂₅", "r²SCAN+rVV10": -1.68, "HSE06-D3(BJ)": -1.77, "rev-vdW-DF2": -1.35, "RPBE": -0.85}], "agreement": {"margin": 0.03, "all methods but RPBE": {"on_each_member's_sign": {"agree": 3, "disagree": 0}, "on_each_pair's_order": {"agree": 3, "disagree": 0}}, "all methods": {"on_each_member's_sign": {"agree": 3, "disagree": 0}, "on_each_pair's_order": {"agree": 3, "disagree": 0}}, "HSE06-D3(BJ) against r²SCAN+rVV10": {"on_each_member's_sign": {"agree": 3, "disagree": 0}, "on_each_pair's_order": {"agree": 3, "disagree": 0}, "mean_difference": -0.0867, "mean_absolute_difference_as_percent_of_the_mean_size": 5.2, "mean_absolute_difference_in_changes_between_members_as_percent_of_their_mean_size": 10.0}, "rev-vdW-DF2 against r²SCAN+rVV10": {"on_each_member's_sign": {"agree": 3, "disagree": 0}, "on_each_pair's_order": {"agree": 3, "disagree": 0}, "mean_difference": 0.337, "mean_absolute_difference_as_percent_of_the_mean_size": 20.1, "mean_absolute_difference_in_changes_between_members_as_percent_of_their_mean_size": 60.0}, "RPBE against r²SCAN+rVV10": {"on_each_member's_sign": {"agree": 3, "disagree": 0}, "on_each_pair's_order": {"agree": 3, "disagree": 0}, "mean_difference": 0.827, "mean_absolute_difference_as_percent_of_the_mean_size": 49.4, "mean_absolute_difference_in_changes_between_members_as_percent_of_their_mean_size": 50.0}}}]}